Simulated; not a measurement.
{"material": "amorphous SiO₂/largely crystalline HfO₂ with an oxide layer of 75% Ti and 25% Sn", "family": "dipole layers between amorphous silica and largely crystalline hafnia", "design": {"dopant": "Sn", "codopant": "Ti", "share": 75}, "added_cations_1e14_per_cm2": {"Sn": 1.81, "Ti": 5.44}, "method": "Learned potentials made this structure. NEP89 quenched the two films, and PET-MAD relaxed them, and then, with every mass set to 25 u, melted the middle of the stack at 5000 K, held it at 3200 K for 4.5 ps, cooled it to 1400 K in 9 ps and then to 100 K, and relaxed it. r²SCAN at 500 eV (PAW, Γ point, dipole correction) then relaxed it for up to 12 steps, towards 0.12 eV/Å. Atoms tagged 0 stayed where the potentials put them, and those tagged 2 moved as one body. The undoped stacks' and crystalline oxides' values were calculated beforehand in the DFT code, with the same PAW files. A threshold shift is the vacuum step of a blank, which is the same stack with a layer of HfO₂, less this stack's.", "check_against_measurements": "This method missed its check: for six elements, differences between mean shifts were 0.32 V off, where 0.25 was allowed and predicting no change gives 0.44. That supports a large change's direction, and not its size. The other quantities are unchecked. No measured shift was compared for Sn. Measured with Ti alone, in other stacks: about +0.25 V for 1 nm of its oxide (Maeng et al., Applied Physics Letters 96, 082905, 2010).", "limits": "There is no silicon channel, gate metal or fixed charge, and the layer was put at the interface by hand. The potentials have no explicit long-range electrostatics. PET-MAD's energies favour large dipoles more than r²SCAN's do, so it probably exaggerates differences between layers. The slab's free faces can set its gap. The melt's height is fixed by an assumed volume for each oxide, which the added thickness mostly repeats.", "note": "This is one small glass. Its step scatters from glass to glass by 0.6 to 1.2 V, depending on the layer, so only the mean of many is a prediction. A state's shares are as the DFT code divides it among the atoms, and another division would give other shares.", "zero_of_the_shifts": "The blank only adds HfO₂ to HfO₂, which should shift nothing, yet its vacuum step lies 0.26 ± 0.05 V from that of the stack with no layer, for an unknown cause. So the zero of these shifts is unsure by about that much, and those from the blank were mostly more negative than the measured ones. This layer's mean shift is negative from the blank and positive from the stack with no layer, so the calculation doesn't show which way it moves a threshold.", "threshold_shift_of_all_cells_V": {"mean": -0.15, "standard_error": 0.065, "cells": 123, "mean_from_the_stack_with_no_layer": 0.126}, "r2SCAN": {"vacuum_step_hafnia_less_silica_eV": -1.536, "slab_gap_eV": 1.77, "highest_filled_state_shares": {"Si": 0.02, "O": 0.95, "Hf": 0.0, "Ti": 0.02, "Sn": 0.0}, "lowest_empty_state_shares": {"Si": 0.0, "O": 0.47, "Hf": 0.03, "Ti": 0.11, "Sn": 0.39}, "threshold_shift_V": -0.329, "largest_force_left_eV_per_angstrom": 0.092, "dopants": {"Sn": {"effective_coordination_number": 4.43, "oxygen_bond_angstrom": 2.012, "share_of_its_oxygens_on_Si": 0.22, "share_of_its_oxygens_on_Hf": 0.67}, "Ti": {"effective_coordination_number": 4.53, "oxygen_bond_angstrom": 1.892, "share_of_its_oxygens_on_Si": 0.37, "share_of_its_oxygens_on_Hf": 0.63}}, "Si_O_Si_bridges": 42, "oxygens_on_one_Si": 12, "O_O_bonds": 0}, "structure_from_the_learned_potentials": {"cell_angstrom": [10.5, 10.5, 29.0], "elements": "Si O O O O Si O Si O O O O O O O O Si O O O O Si Si O Si Si Si Si O O O O O O O O O Si O O O Si Si O O O Si O Si Si Si Si O O Si O O O O O O O Si Si O O Si Si O Si O O O O O O O Hf O O O O O O Hf Hf Hf Hf Hf Hf Hf O O Hf Hf Hf Hf Hf Hf Hf Hf Hf Hf O O O O O Hf O O O Hf O O Hf O O O O O O O O O O O O O Hf O O Hf O O O O O Hf O O O O O O Ti O Sn O Sn O O O O O O O O O O Ti Ti Ti Ti O O Ti O", "tags": "000001100110010111111111100010001000000110111110011101001001010011111110221112121112121112222121111112212212211121221112221222122211222211122112111111111111111111111111", "positions_angstrom": [[9.438, 1.567, 7.307], [3.667, 6.087, 7.466], [10.252, 8.343, 5.687], [7.912, 2.169, 7.46], [0.241, 3.894, 8.588], [0.924, 8.069, 12.012], [0.804, 7.446, 17.436], [0.986, 3.529, 7.215], [6.335, 0.138, 7.222], [6.705, 5.731, 11.419], [4.68, 0.394, 11.379], [3.45, 8.221, 8.99], [4.907, 9.695, 5.33], [1.628, 2.326, 10.192], [9.073, 8.654, 8.186], [10.29, 8.276, 13.184], [8.723, 7.801, 13.078], [7.04, 0.912, 11.237], [0.889, 4.927, 10.66], [4.083, 7.635, 13.407], [1.798, 6.726, 12.339], [6.392, 7.05, 10.527], [8.163, 2.695, 13.963], [7.947, 9.014, 12.346], [10.092, 4.914, 9.645], [6.342, 1.71, 7.577], [2.511, 9.424, 8.4], [1.383, 8.343, 5.89], [2.096, 9.197, 12.206], [2.467, 2.821, 7.337], [5.47, 8.047, 7.27], [5.261, 2.635, 6.761], [7.922, 3.906, 12.91], [9.355, 0.16, 6.526], [1.267, 4.969, 6.541], [10.402, 2.577, 6.451], [9.43, 6.233, 8.927], [3.481, 10.419, 5.742], [10.253, 1.352, 8.701], [1.755, 10.298, 9.49], [5.477, 6.477, 9.319], [2.72, 5.62, 6.22], [4.239, 3.789, 12.466], [8.837, 4.369, 10.522], [5.786, 1.825, 9.124], [4.195, 5.406, 12.259], [1.378, 3.503, 11.292], [7.583, 8.795, 5.941], [6.082, 9.27, 6.406], [5.63, 1.584, 10.746], [3.151, 6.3, 13.148], [9.29, 7.736, 9.503], [2.229, 6.995, 5.456], [10.453, 0.6, 11.261], [9.071, 9.065, 6.597], [2.196, 9.582, 5.171], [0.19, 3.017, 12.27], [1.453, 8.596, 7.496], [3.56, 4.339, 5.554], [7.801, 7.716, 10.088], [3.37, 10.364, 7.382], [0.039, 8.047, 10.561], [4.518, 7.212, 8.279], [3.714, 2.834, 6.24], [1.282, 0.941, 13.523], [8.966, 6.334, 12.353], [0.007, 1.445, 12.662], [8.119, 5.049, 11.819], [2.687, 3.46, 12.175], [0.758, 0.997, 9.908], [5.208, 3.025, 11.41], [3.457, 1.497, 5.31], [0.24, 9.837, 21.802], [3.745, 2.063, 22.01], [2.809, 9.056, 15.005], [7.938, 3.148, 17.79], [2.177, 8.543, 20.118], [7.244, 0.591, 23.391], [5.442, 3.456, 20.172], [7.239, 9.837, 21.804], [2.033, 3.218, 20.115], [8.53, 3.443, 15.374], [5.768, 5.777, 15.278], [5.491, 6.998, 23.822], [7.213, 9.725, 19.712], [3.743, 0.59, 23.39], [7.206, 2.507, 19.534], [3.625, 10.069, 19.712], [7.242, 4.826, 16.478], [1.992, 8.428, 22.287], [8.992, 3.182, 22.306], [8.99, 4.556, 23.776], [1.993, 1.741, 23.826], [4.054, 10.123, 16.466], [5.492, 8.428, 22.286], [9.232, 7.473, 18.157], [10.371, 10.484, 19.582], [5.44, 7.32, 18.154], [3.909, 4.694, 16.005], [2.197, 2.187, 18.285], [2.389, 7.143, 18.578], [7.241, 5.848, 23.401], [3.741, 5.848, 23.4], [5.426, 8.691, 20.098], [8.991, 6.997, 23.822], [5.49, 9.802, 23.754], [8.657, 6.19, 16.779], [1.99, 4.556, 23.775], [5.493, 3.18, 22.307], [1.858, 0.599, 19.73], [7.295, 8.301, 18.251], [2.665, 2.935, 16.094], [0.241, 5.847, 23.4], [2.836, 5.584, 14.547], [3.74, 4.588, 21.821], [0.243, 0.591, 23.39], [8.999, 3.355, 20.247], [6.025, 0.814, 19.518], [9.985, 9.497, 17.903], [0.241, 4.589, 21.82], [5.491, 4.556, 23.775], [7.242, 4.59, 21.82], [4.296, 6.29, 19.561], [0.242, 2.066, 22.011], [8.995, 9.8, 23.755], [1.99, 6.997, 23.82], [3.694, 8.822, 18.114], [3.742, 7.311, 22.005], [0.241, 7.311, 22.003], [8.992, 8.427, 22.287], [9.07, 8.792, 20.167], [3.507, 3.893, 18.14], [1.994, 3.18, 22.306], [8.993, 1.74, 23.828], [7.241, 7.311, 22.004], [7.244, 2.066, 22.012], [0.087, 1.664, 18.282], [5.678, 0.701, 16.34], [0.136, 4.555, 19.707], [5.495, 1.74, 23.829], [1.993, 9.803, 23.755], [3.68, 6.389, 17.121], [5.566, 3.446, 16.296], [3.737, 9.836, 21.802], [1.926, 0.335, 16.597], [9.756, 2.824, 17.038], [1.891, 5.631, 19.713], [0.548, 9.136, 16.019], [8.538, 0.834, 19.717], [5.822, 7.671, 14.563], [3.741, 0.829, 14.636], [6.769, 1.894, 14.093], [5.349, 8.436, 16.317], [6.344, 5.613, 18.039], [0.351, 4.074, 17.716], [7.813, 7.544, 14.398], [3.775, 0.928, 18.166], [5.489, 9.556, 13.67], [4.481, 3.43, 14.012], [9.14, 1.486, 13.499], [5.334, 2.006, 15.134], [3.785, 4.573, 19.793], [6.32, 9.839, 11.988], [1.845, 1.576, 15.204], [5.636, 8.295, 11.196], [0.159, 2.06, 15.672], [3.417, 9.617, 13.447], [9.612, 6.167, 19.522]]}, "structure_after_r2SCAN": {"cell_angstrom": [10.5, 10.5, 29.0], "elements": "Si O O O O Si O Si O O O O O O O O Si O O O O Si Si O Si Si Si Si O O O O O O O O O Si O O O Si Si O O O Si O Si Si Si Si O O Si O O O O O O O Si Si O O Si Si O Si O O O O O O O Hf O O O O O O Hf Hf Hf Hf Hf Hf Hf O O Hf Hf Hf Hf Hf Hf Hf Hf Hf Hf O O O O O Hf O O O Hf O O Hf O O O O O O O O O O O O O Hf O O Hf O O O O O Hf O O O O O O Ti O Sn O Sn O O O O O O O O O O Ti Ti Ti Ti O O Ti O", "tags": "000001100110010111111111100010001000000110111110011101001001010011111110221112121112121112222121111112212212211121221112221222122211222211122112111111111111111111111111", "positions_angstrom": [[9.438, 1.567, 7.307], [3.667, 6.087, 7.466], [10.252, 8.343, 5.687], [7.912, 2.169, 7.46], [0.241, 3.894, 8.588], [0.793, 8.126, 12.053], [0.766, 7.435, 17.256], [0.986, 3.529, 7.215], [6.335, 0.138, 7.222], [6.657, 5.8, 11.498], [4.607, 0.45, 11.39], [3.45, 8.221, 8.99], [4.907, 9.695, 5.33], [1.614, 2.3, 10.223], [9.073, 8.654, 8.186], [10.221, 8.389, 13.3], [8.645, 7.888, 13.139], [6.967, 0.966, 11.246], [0.884, 4.932, 10.661], [3.905, 7.712, 13.472], [1.648, 6.783, 12.381], [6.346, 7.081, 10.545], [8.061, 2.716, 13.924], [7.876, 9.075, 12.367], [10.088, 4.92, 9.642], [6.342, 1.71, 7.577], [2.511, 9.424, 8.4], [1.383, 8.343, 5.89], [2.005, 9.244, 12.206], [2.467, 2.821, 7.337], [5.47, 8.047, 7.27], [5.261, 2.635, 6.761], [7.859, 3.952, 12.909], [9.355, 0.16, 6.526], [1.267, 4.969, 6.541], [10.402, 2.577, 6.451], [9.43, 6.233, 8.927], [3.481, 10.419, 5.742], [10.253, 1.352, 8.701], [1.742, 10.276, 9.508], [5.458, 6.477, 9.342], [2.72, 5.62, 6.22], [4.162, 3.87, 12.406], [8.825, 4.456, 10.566], [5.757, 1.826, 9.117], [4.053, 5.494, 12.223], [1.334, 3.498, 11.284], [7.583, 8.795, 5.941], [6.082, 9.27, 6.406], [5.559, 1.633, 10.728], [3.009, 6.347, 13.15], [9.245, 7.734, 9.496], [2.229, 6.995, 5.456], [10.375, 0.591, 11.23], [9.071, 9.065, 6.597], [2.196, 9.582, 5.171], [0.114, 3.025, 12.235], [1.453, 8.596, 7.496], [3.56, 4.339, 5.554], [7.766, 7.712, 10.102], [3.37, 10.364, 7.382], [-0.069, 8.078, 10.627], [4.518, 7.212, 8.279], [3.714, 2.834, 6.24], [1.164, 0.954, 13.484], [8.91, 6.405, 12.464], [-0.106, 1.46, 12.606], [8.09, 5.127, 11.853], [2.611, 3.47, 12.223], [0.742, 0.978, 9.901], [5.12, 3.092, 11.356], [3.457, 1.497, 5.31], [0.068, 9.914, 21.729], [3.572, 2.14, 21.937], [2.445, 9.042, 15.032], [7.84, 3.259, 17.755], [1.978, 8.607, 20.032], [7.071, 0.668, 23.318], [5.276, 3.531, 20.077], [7.067, 9.913, 21.731], [1.886, 3.264, 20.045], [8.403, 3.439, 15.352], [5.667, 5.877, 15.237], [5.319, 7.074, 23.749], [7.051, 9.807, 19.648], [3.57, 0.666, 23.316], [7.073, 2.589, 19.489], [3.44, 10.137, 19.65], [7.139, 4.876, 16.431], [1.819, 8.505, 22.214], [8.82, 3.258, 22.233], [8.818, 4.632, 23.703], [1.821, 1.818, 23.753], [4.015, 10.268, 16.459], [5.32, 8.504, 22.213], [9.041, 7.536, 18.004], [10.214, 10.525, 19.534], [5.301, 7.383, 18.094], [3.813, 4.791, 15.983], [2.002, 2.28, 18.244], [2.301, 7.137, 18.616], [7.069, 5.924, 23.328], [3.569, 5.925, 23.327], [5.243, 8.776, 19.962], [8.819, 7.073, 23.749], [5.318, 9.879, 23.68], [8.587, 6.219, 16.648], [1.817, 4.632, 23.702], [5.32, 3.256, 22.234], [1.673, 0.661, 19.641], [7.165, 8.384, 18.153], [2.668, 2.982, 15.964], [0.069, 5.924, 23.326], [2.702, 5.6, 14.53], [3.567, 4.664, 21.748], [0.07, 0.668, 23.317], [8.863, 3.426, 20.173], [5.908, 0.901, 19.426], [9.934, 9.528, 17.623], [0.068, 4.666, 21.747], [5.319, 4.632, 23.702], [7.07, 4.666, 21.747], [4.124, 6.358, 19.488], [0.07, 2.142, 21.938], [8.822, 9.877, 23.682], [1.818, 7.074, 23.747], [3.426, 8.926, 18.006], [3.57, 7.388, 21.932], [0.068, 7.387, 21.93], [8.82, 8.503, 22.214], [8.963, 8.877, 19.994], [3.317, 3.992, 18.066], [1.821, 3.256, 22.233], [8.82, 1.816, 23.755], [7.069, 7.387, 21.931], [7.071, 2.142, 21.939], [-0.088, 1.638, 18.161], [5.595, 0.831, 16.303], [-0.036, 4.643, 19.668], [5.322, 1.817, 23.756], [1.82, 9.879, 23.682], [3.582, 6.492, 17.066], [5.476, 3.529, 16.244], [3.565, 9.913, 21.729], [1.808, 0.467, 16.568], [9.638, 2.867, 16.989], [1.72, 5.686, 19.723], [0.944, 9.175, 16.336], [8.414, 0.893, 19.639], [5.739, 7.762, 14.545], [3.616, 0.787, 14.596], [6.656, 1.922, 14.035], [5.204, 8.556, 16.278], [6.249, 5.707, 17.976], [0.317, 4.03, 17.71], [7.728, 7.688, 14.465], [3.632, 1.029, 18.133], [5.348, 9.602, 13.643], [4.454, 3.526, 13.95], [9.037, 1.506, 13.462], [5.224, 2.122, 15.059], [3.662, 4.594, 19.743], [6.253, 9.899, 11.967], [1.752, 1.706, 15.083], [5.582, 8.332, 11.206], [0.117, 2.216, 15.591], [3.302, 9.632, 13.411], [9.462, 6.244, 19.356]]}, "run_times": ["melt and quench of 2 cells with the learned potential PET-MAD, 64 runs (168 atoms): 2,200 to 5,316 s each on 4 vCPUs (AMD EPYC, Intel Xeon).", "r²SCAN relaxation, 128 runs (168 atoms): 105 to 1,274 s each on 16 vCPUs (AMD EPYC, Intel Xeon).", "HSE06 single point, 4 runs (168 atoms): 670 to 1,073 s each on 16 vCPUs (AMD EPYC, Intel Xeon)."]}